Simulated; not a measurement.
{"material": "amorphous In₂O₃", "defect": "interstitial H", "method": "These results are calculated by density functional theory, in the hybrid HSE06 unless a key names another functional. The film is modelled by 6 periodic cells, with no surface, which were chosen from 8 for a low energy and a wide gap. First the learned potential PET-MAD-S 1.6 quenched them from the melt at about 60 K/ps, with springs to keep hot anions from pairing. r²SCAN then aged each by keeping whichever of over 100 local disturbances lowered it, and r²SCAN+rVV10 relaxed it to zero stress. Plain r²SCAN then relaxed its atoms once more. Each site is a random hollow of a cell. The film only relaxes about the defect, and isn't melted or annealed with it, so an impurity that was there during growth may be bonded otherwise. The search can move the defect by a bond or more, and to another place at each charge. Our plane-wave PAW DFT code relaxed each charge at fixed volume and spin, first in r²SCAN (500 eV) from distorted starts and from the neighbouring charges' structures, and then in HSE06 (450 eV) from the best of those, at the k-point (¼, ¼, ¼), with Γ too for the band edges. Spin–orbit coupling and zero-point motion are left out. Charged cells have Kumagai and Oba's correction, and vertical levels that of Gake et al., both in our own code, with the film's dielectric constants from perturbation theory in r²SCAN, at Γ in one to three of its cells.", "known_error": "In our tests, mostly on vacancies, H and main-group guests in oxides and nitrides, a site's thermodynamic level in HSE06 moved by 0.05 eV in VASP at the same structures (root mean square), by 0.2 in a cell four times as large, and by 0.2 with 60% more starts, which moved a mean of six sites by 0.1. Most hardly moved, and a few by 1 eV or more. Those starts moved HSE06's vertical levels by 0.4 eV, and formation energies in both HSE06 and r²SCAN by 0.2, apart from two sites in Si₃N₄. Where we compared them, HSE06's gaps of such cells lay from about 1.5 eV under measured ones (SiO₂ and AlN) to about 1 over (Nb₂O₅), so whether a level near an edge is in a real film's gap isn't settled.", "check_against_measurements": "In HSE06, eleven vertical levels in amorphous oxides were 0.9 eV from measured absorption, photoemission and detrapping energies (root mean square), which misses our bar of 0.6, though an absorption also has the attraction that these leave out. The error in a change was 1.2 eV, against 2.1 for predicting none. HSE06's thermodynamic levels in two silicate glasses failed against redox potentials in melts: under 80% of pairs were in order, and changes were worse than predicting none. A melt compensates each charge and these cells don't, and the errors follow the defect's charge, by about 1 eV for each unit.", "definitions": "A level is the Fermi level at which two relaxed charges are equal in energy, whatever barrier lies between them. A vertical level keeps the atoms of its first charge, and has no attraction between electron and hole. Each method's edges are its own highest filled and lowest empty levels of the same cell with nothing added. They can be tail states, and they and the film's own traps can lie on the miscoordinated atoms that a fast quench leaves. U is the level at which a charge gains an electron less that at which it loses one. It is given only at sites where every carrier is on or beside the defect, so its mean needn't be the difference of the mean levels. A carrier counts as spread if under about half of it lies in a sphere of 15 atoms' volume. So small a cell can't hold a shallow, hydrogen-like state. A state with no unpaired electron is spin-restricted. Each method has its own state of each charge, which is the lowest that it found, except that one with a spread carrier has to be 0.7 eV lower to count, and one with a carrier trapped elsewhere 0.5 eV. Charges that weren't tried can be lower, as the film itself can trap further carriers. A bond is any contact within 0.45 Å of the covalent radii's sum that no third atom bridges at over 80°. Formation energies have the Fermi level at the method's own valence edge, and exchange atoms with H₂ molecules. They leave out what the glass itself gained, where undoing the defect shows a gain. An atom's spin or share is that in its Voronoi cell.", "charges_tried": ["+1", "0", "−1"], "site": "5 of 6", "place_angstrom": [0.47, 3.7, 7.94], "the_host_cells_atoms_by_number_of_bonds_in_r2scan": {"In": {"4": 1, "5": 16, "6": 25}, "O": {"3": 18, "4": 45}}, "structure_before_relaxing_made_from_the_r2scan_host": {"lattice_angstrom": [[11.082, 0.088, -0.515], [0.084, 11.219, 0.023], [-0.516, 0.017, 11.372]], "positions_angstrom": {"In1": [3.21, 7.1, 1.6], "In2": [7.76, 7.06, 2.15], "In3": [7.23, 2.77, 7.62], "In4": [1.59, 1.68, 11.07], "In5": [4.67, 5.06, 7.81], "In6": [4.17, 2.0, 8.85], "In7": [0.44, 5.51, 0.31], "In8": [4.69, 6.57, 4.82], "In9": [-0.03, 9.4, 11.03], "In10": [6.62, 4.74, 10.38], "In11": [10.27, 2.87, 4.94], "In12": [2.03, 4.19, 6.14], "In13": [7.79, 0.8, 4.27], "In14": [5.88, 9.59, 2.87], "In15": [7.46, 8.31, 5.59], "In16": [10.37, 0.81, 7.76], "In17": [8.93, 3.39, 1.87], "In18": [9.41, 5.43, 7.63], "In19": [0.04, 0.72, 2.55], "In20": [10.26, 8.63, 7.57], "In21": [7.61, 4.67, 4.9], "In22": [3.17, 10.27, 1.17], "In23": [5.38, -0.2, 6.3], "In24": [1.41, 6.4, 8.99], "In25": [2.42, 9.97, 8.76], "In26": [5.77, 4.24, 2.2], "In27": [1.27, 4.18, 2.99], "In28": [5.88, 1.47, 0.74], "In29": [9.35, 2.78, 10.25], "In30": [10.54, 6.9, 4.77], "In31": [8.58, 10.85, 1.21], "In32": [5.67, 8.15, 8.27], "In33": [0.11, 8.11, 2.44], "In34": [7.49, 10.87, 8.99], "In35": [2.67, 9.39, 4.57], "In36": [10.71, 10.42, 4.84], "In37": [3.27, 1.39, 3.31], "In38": [5.89, 9.52, -0.27], "In39": [2.15, 0.8, 6.39], "In40": [2.9, 4.56, 11.06], "In41": [8.24, 7.45, 10.25], "In42": [4.92, 3.01, 5.35], "O43": [6.7, 10.21, 4.72], "O44": [1.82, 8.74, 1.4], "O45": [0.97, 8.45, 9.26], "O46": [10.6, 10.17, 0.95], "O47": [9.93, 4.34, 0.31], "O48": [9.5, 8.92, 5.66], "O49": [8.37, 2.82, 3.85], "O50": [9.68, 10.19, 8.94], "O51": [6.86, 9.66, 7.29], "O52": [3.96, 1.11, 5.29], "O53": [8.23, 4.2, 9.09], "O54": [4.55, 5.49, 1.16], "O55": [7.71, 6.32, 0.2], "O56": [0.66, 10.52, 7.33], "O57": [10.6, 7.63, -0.2], "O58": [1.55, 10.74, 10.7], "O59": [6.84, 0.37, 2.34], "O60": [4.86, 2.38, 2.39], "O61": [2.57, 0.8, 8.45], "O62": [7.72, 5.04, 2.74], "O63": [6.73, 0.17, 10.93], "O64": [2.75, 3.33, 4.2], "O65": [5.63, 3.45, 9.09], "O66": [1.21, 6.13, 2.27], "O67": [6.93, 8.95, 9.85], "O68": [3.42, 7.65, 3.67], "O69": [1.97, 0.9, 1.71], "O70": [6.42, 7.64, 3.71], "O71": [8.74, 7.32, 8.28], "O72": [9.57, 11.17, 3.2], "O73": [7.42, 9.04, 1.39], "O74": [0.33, 4.84, 4.98], "O75": [9.01, 3.77, 6.41], "O76": [10.92, 2.77, 2.84], "O77": [11.05, 2.01, 9.34], "O78": [1.33, 0.1, 4.44], "O79": [5.76, 7.34, 6.39], "O80": [4.69, 11.21, 0.14], "O81": [4.67, 8.66, 1.22], "O82": [0.08, 6.66, 7.31], "O83": [2.88, 4.98, 8.99], "O84": [5.43, 4.7, 4.19], "O85": [6.99, 3.3, 0.66], "O86": [9.53, 1.6, 0.71], "O87": [5.79, 12.0, 8.19], "O88": [5.74, 6.25, 9.14], "O89": [3.49, 2.55, 10.79], "O90": [9.59, 0.9, 5.74], "O91": [1.75, 3.68, 0.8], "O92": [9.65, 7.33, 2.91], "O93": [4.15, 9.03, 9.37], "O94": [0.89, 2.47, 6.62], "O95": [6.27, 4.3, 6.54], "O96": [0.7, 8.58, 4.52], "O97": [3.92, 10.51, 3.19], "O98": [3.43, 9.99, 6.46], "O99": [1.84, 6.4, 11.13], "O100": [6.57, 1.68, 5.75], "O101": [8.49, 1.46, 8.64], "O102": [3.35, 5.79, 6.27], "O103": [3.7, 3.16, 7.07], "O104": [-0.19, 5.17, 9.62], "O105": [8.58, 6.38, 5.56], "H106": [0.47, 3.7, 7.94]}}, "gap_in_hse06_ev": 2.21, "gap_in_r2scan_ev": 1.24, "levels": [{"charges": "+1/0", "above_valence_edge_in_hse06_ev": null, "below_conduction_edge_in_hse06_ev": null, "notes_on_hse06": ["Here there is no value, as a carrier is spread over the cell at charge 0."]}, {"charges": "0/−1", "above_valence_edge_in_hse06_ev": null, "below_conduction_edge_in_hse06_ev": null, "notes_on_hse06": ["Here there is no value, as a carrier is spread over the cell at charge 0 and −1."]}], "states_in_hse06": [{"charge": "+1", "unpaired_electrons": 0, "carriers": "on or beside the defect", "lowest_of_the_charges_tried_at_fermi_levels": "throughout the gap", "formation_energy_in_hse06_ev": -3.45, "formation_energy_in_r2scan_ev": -2.72, "correction_included_in_hse06_ev": 0.15, "bonds_of_the_added_H": "O at 0.98 Å", "unpaired_electrons_tried_in_either_method": [0], "starts": {"HSE06": 1, "r²SCAN": 21}, "largest_force_ev_per_angstrom": 0.049, "relaxed_positions_of_atoms_that_moved_over_0.15_angstrom": {"O71": [8.87, 7.26, 8.41], "O77": [11.03, 2.16, 9.29], "O104": [-0.1, 4.95, 9.54], "H106": [0.16, 4.02, 9.46]}}, {"charge": "0", "unpaired_electrons": 1, "carriers": "some spread over the cell", "bonds_of_the_added_H": "O at 0.98 Å", "atoms_with_most_spin": [{"atom": "In16", "spin": 0.02, "from_the_added_atom_angstrom": 3.6, "bonds": "O at 2.14, O at 2.15, O at 2.16, O at 2.17, O at 2.31 Å"}], "unpaired_electrons_tried_in_either_method": [1], "starts": {"HSE06": 2, "r²SCAN": 22}, "largest_force_ev_per_angstrom": 0.014, "relaxed_positions_of_atoms_that_moved_over_0.15_angstrom": {"O71": [8.86, 7.27, 8.4], "O77": [11.04, 2.17, 9.29], "O104": [-0.09, 4.95, 9.53], "H106": [0.16, 4.01, 9.46]}}, {"charge": "−1", "unpaired_electrons": 0, "carriers": "some spread over the cell", "bonds_of_the_added_H": "O at 0.98 Å", "unpaired_electrons_tried_in_either_method": [0], "starts": {"HSE06": 1, "r²SCAN": 15}, "largest_force_ev_per_angstrom": 0.037, "relaxed_positions_of_atoms_that_moved_over_0.15_angstrom": {"O71": [8.86, 7.27, 8.4], "O77": [11.04, 2.18, 9.28], "O104": [-0.08, 4.95, 9.53], "H106": [0.17, 4.01, 9.46]}}]}